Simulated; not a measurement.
{"formula": "CuZnRuO4", "space_group": "Imma", "property": "relaxed structure and formation energy", "method": {"name": "r²SCAN+U (U = 3 eV on Cu)", "program": "dft", "known_error": "On oxides, oxysalts and halides of mono- and divalent Cu in our tests, each left out of the fit of its elements' energies, it missed measured formation enthalpies by 0.02 eV per atom on average. Its competing phases and elements may have used any of our builds. Put on one zero, their energies agreed within 0.13 meV per atom in nine of ten, but about one magnetic run in fifty ended in another state."}, "notes": ["A learned potential took the relaxation's first steps, and DFT finished it. No distortion of lower symmetry was looked for, except any that an order of spins or orbitals brings, so the crystal may be unstable against one.", "The hull is built from a list of measured and predicted phases of these elements, in the same method. Most of those were relaxed by a learned potential and then loosely by DFT, which in a few left the potential's cell as it was.", "The energies of the metals with a U, and of O₂, F₂ and Cl₂, each have a shift that is fitted to measured formation enthalpies.", "A label such as O1 counts that element's sites, in the structure's order.", "Our list of phases has no other structure of this formula, so none was compared.", "The calculation leaves out spin–orbit coupling, which is strong on Ru, and can change or remove the moments, and with them the order and any gap.", "r²SCAN+U can choose the wrong magnetic order, or give one to a crystal that really has none.", "Where Cu is beyond divalent, the gap and the moments can be false: r²SCAN with a U gave both to LaCuO₃, whose films are paramagnetic metals (Wang et al., arXiv:2504.07369, 2025)."], "caution": "Some of these results are doubtful; see the notes after them.", "values": {"formation_energy_eV_per_atom": -1.231, "energy_above_hull_meV_per_atom": 43, "band_gap_eV": 0.12, "gap_is_direct": false, "least_direct_gap_eV": 0.33, "density_g_per_cm3": 6.37, "volume_Å3_per_atom": 10.95, "magnetic_order": "ferrimagnetic", "kind_of_order_is_decided_in_this_method": true, "net_moment_μB_per_formula_unit": 2.0, "dimensions_of_bonding": 3, "is_polar": false, "nearest_neighbours_Å": {"Cu–O": 1.97, "Zn–O": 1.97, "Ru–O": 2.0}, "neighbours": {"Cu": "6 O (4 at 1.97 and 2 at 2.44 Å) [CuO₆ octahedron, uneven bonds, angles 81 to 99°]", "Zn": "4 O at 1.97 Å [ZnO₄ tetrahedron, angles 102 to 111°]", "Ru": "6 O (4 at 2.00 and 2 at 2.01 Å) [RuO₆ octahedron, angles 86 to 94°]", "O1": "2 Cu at 1.97 Å, 1 Zn at 1.97 Å and 1 Ru at 2.01 Å", "O2": "1 Zn at 1.97 Å, 2 Ru at 2.00 Å and 1 Cu at 2.44 Å"}, "shortest_distances_of_other_pairs_Å": {"Cu–Cu": 2.89, "Ru–Ru": 2.92, "Cu–Ru": 3.06, "Cu–Zn": 3.37, "Zn–Zn": 3.37, "Zn–Ru": 3.47}, "lowest_mixture_of_other_formulas": [{"formula": "RuO2", "space_group": "P4_2/mnm", "share_of_atoms": 0.429, "formation_energy_eV_per_atom": -1.292, "structure_is_from": "the Materials Project"}, {"formula": "CuO", "space_group": "C2/c", "share_of_atoms": 0.286, "formation_energy_eV_per_atom": -0.813, "structure_is_from": "the Materials Project"}, {"formula": "ZnO", "space_group": "P6_3mc", "share_of_atoms": 0.286, "formation_energy_eV_per_atom": -1.71, "structure_is_from": "the Materials Project"}], "energy_above_that_mixture_meV_per_atom": 43}, "structure": {"cell": {"a": 5.77, "b": 5.831, "c": 9.111}, "sites": [["Cu", "4c", 0.25, 0.25, 0.25], ["Zn", "4e", 0, 0.25, 0.6539], ["Ru", "4a", 0, 0, 0], ["O", "8h", 0, 0.0251, 0.2203], ["O", "8i", 0.2354, 0.25, 0.9819]], "relaxed_in": "r²SCAN+U (U = 3 eV on Cu)", "before_relaxation": {"source": "a calculated one from the Alexandria database", "space_group": "Imma", "cell": {"a": 5.823, "b": 5.886, "c": 9.292}, "sites": [["Cu", "4c", 0.25, 0.25, 0.25], ["Zn", "4e", 0, 0.25, 0.6563], ["Ru", "4a", 0, 0, 0], ["O", "8h", 0, 0.0295, 0.2178], ["O", "8i", 0.236, 0.25, 0.9789]]}}, "notes_on_the_results": {"notes": ["Through its 6 O, Cu shares edges with 2 Cu and 4 Ru, and corners with 6 Zn. Through its 4 O, Zn shares corners with 6 Cu and 6 Ru. Through its 6 O, Ru shares edges with 4 Cu and 2 Ru, and corners with 6 Zn.", "The formation energy is relative to Cu's fitted energy, hcp Zn, hcp Ru and O₂'s fitted energy.", "In its magnetic order, a distortion strains the crystal by up to 0.3% and shifts atoms by up to 0.03 Å, which is averaged out in the structure that is given. Before that averaging, half of Cu has 6 O (4 at 1.98 and 2 at 2.42 Å) and half has 6 O (4 at 1.96 and 2 at 2.47 Å).", "Occupations of the d shells' natural orbitals, out of 1 for each spin, with U = 3 eV on Cu: Cu, majority 1.00 × 3, 0.99, 0.98 and minority 1.00 × 3, 0.98, 0.38.", "The electrons with a U may settle in several states, and this is the lowest that a search found in this cell.", "The band gap is indirect, from a point near k = (0.5, 0.37, 0.5) to a point near k = (0, 0.69, 0). Both edges of the gap belong to the minority spin. The least direct gap within one spin lies at a point near k = (0.65, 0.35, 0.07). Here k is in the reciprocal axes of the conventional cell.", "The crystal has moments on Ru, which has no U, and in our tests on such compounds so narrow a gap in r²SCAN+U was typically a seventh of HSE06's."]}, "run_times": {"relaxation_and_ground_state": ["The learned potential PET-MAD, first guess at the structure, which DFT may not use (14 atoms): 12 s on 4 vCPUs (Intel Xeon).", "r²SCAN+U single point, 10 runs (14 atoms): from 12 s (32 k-points, spin-polarised, light settings) to 26 s (6×6×6 k-mesh, spin-polarised, light settings) on 4 vCPUs (AMD EPYC), summing to 3.1 min.", "r²SCAN+U single point, 13 runs (spin-polarised): from 10 s (14 atoms, 180 k-points, light settings) to 26 s (14 atoms, 576 k-points) on 16 vCPUs, summing to 4.0 min.", "r²SCAN+U search for the lowest filling of the orbitals, 3 runs (14 atoms, 16 k-points, spin-polarised, light settings): 12 s to 2.7 min each on 4 vCPUs (AMD EPYC), summing to 3.4 min.", "r²SCAN+U relaxation, 5 runs (spin-polarised): from 20 s (14 atoms, 245 k-points, 6 steps) to 96 s (28 atoms, 128 k-points, 9 steps) on 16 vCPUs (AMD EPYC), summing to 3.3 min.", "r²SCAN+U single point with band energies, 3 runs (14 atoms, 245 k-points, spin-polarised): from 17 s (bands at 15 k-points) to 28 s (bands at 221 k-points) on 16 vCPUs (AMD EPYC), summing to 67 s.", "Together these used 2.7 vCPU-hours."]}}